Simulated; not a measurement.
{"formula": "CsSb2F7", "space_group": "C2/c", "property": "relaxed structure and formation energy", "method": {"name": "r²SCAN", "program": "dft", "known_error": "On oxides and halides in our tests, it missed measured formation enthalpies by 0.07 eV per atom and volumes by 1% on average. Its competing phases and elements may have used any of our builds. Put on one zero, their energies agreed within 0.13 meV per atom in nine of ten, but about one magnetic run in fifty ended in another state."}, "notes": ["A learned potential took the relaxation's first steps, and DFT finished it. No distortion of lower symmetry was looked for, except any that an order of spins or orbitals brings, so the crystal may be unstable against one.", "The values with spin–orbit coupling rest on a further run, with no atom moved. All the others leave it out.", "The hull is built from a list of measured and predicted phases of these elements, in the same method. Most of those were relaxed by a learned potential and then loosely by DFT, which in a few left the potential's cell as it was.", "A label such as F1 counts that element's sites, in the structure's order.", "The formation energy is relative to bcc Cs, rhombohedral Sb and F₂ molecules.", "The gap of a halide in r²SCAN is typically 25 to 35% too narrow, by our tests."], "values": {"formation_energy_eV_per_atom": -2.66, "energy_above_hull_meV_per_atom": 0, "cohesive_energy_eV_per_atom": 3.85, "band_gap_eV": 4.84, "gap_is_direct": false, "least_direct_gap_eV": 4.89, "density_g_per_cm3": 4.62, "volume_Å3_per_atom": 18.31, "magnetic_order": "none", "formation_energy_with_spin_orbit_eV_per_atom": -2.651, "band_gap_with_spin_orbit_eV": 4.81, "least_direct_gap_with_spin_orbit_eV": 4.85, "dimensions_of_bonding": 3, "is_polar": false, "nearest_neighbours_Å": {"Sb–F": 1.96, "Cs–F": 3.13}, "neighbours": {"Cs": "12 F at 3.13 to 3.49 Å", "Sb": "5 F (3 at 1.96 to 1.99, 1 at 2.24 and 1 at 2.73 Å) [1 more F at 2.88 Å]", "F1": "2 Sb at 2.24 Å (124° apart)", "F2": "1 Sb at 1.96 Å and 1 Cs at 3.49 Å", "F3": "2 Sb at 1.97 and 2.73 Å (127° apart) and 2 Cs at 3.14 and 3.24 Å", "F4": "1 Sb at 1.99 Å and 3 Cs (1 at 3.13, 1 at 3.15 and 1 at 3.20 Å)"}, "shortest_distances_of_other_pairs_Å": {"Sb–Sb": 3.96}, "lowest_mixture_of_other_formulas": [{"formula": "CsSb4F13", "space_group": "I-4", "share_of_atoms": 0.6, "formation_energy_eV_per_atom": -2.587, "structure_is_by_analogy": true}, {"formula": "CsSbF4", "space_group": "Pbam", "share_of_atoms": 0.4, "formation_energy_eV_per_atom": -2.746, "structure_is_from": "the Materials Project"}], "energy_above_that_mixture_meV_per_atom": -9}, "measured": ["Measured at an unlisted temperature: a = 19.315 Å, b = 6.878 Å, c = 5.594 Å and β = 90.09° (Ryan et al., Inorganic Chemistry 10, 2793, 1971; COD 4343796). The relaxed volume is 1.5% smaller. In the measured cell, the relaxed fractional coordinates put every atom within 0.05 Å of its measured place.", "Measured: volume 18.57 Å³/atom (diffraction).", "Measured: volume 18.58 Å³/atom (diffraction)."], "structure": {"cell": {"a": 19.306, "b": 6.877, "c": 5.516, "beta": 90.44}, "sites": [["Cs", "4c", 0.25, 0.25, 0], ["Sb", "8f", 0.0814, 0.2324, 0.5332], ["F", "4e", 0, 0.9203, 0.25], ["F", "8f", 0.0814, 0.3799, 0.8369], ["F", "8f", 0.1316, 0.0198, 0.6961], ["F", "8f", 0.1777, 0.3317, 0.4955]], "relaxed_in": "r²SCAN", "before_relaxation": {"source": "a measured one from the Crystallography Open Database", "space_group": "C2/c", "cell": {"a": 19.315, "b": 6.878, "c": 5.594, "beta": 90.09}, "sites": [["Cs", "4c", 0.25, 0.25, 0], ["Sb", "8f", 0.082, 0.2327, 0.535], ["F", "4e", 0, 0.9169, 0.25], ["F", "8f", 0.081, 0.3818, 0.8285], ["F", "8f", 0.1318, 0.024, 0.6938], ["F", "8f", 0.177, 0.3332, 0.4948]]}}, "notes_on_the_results": {"notes": ["Through its 5 F, Sb shares corners with 3 Sb (Sb–F–Sb 124 to 127°). That count leaves out Cs.", "Another structure of this formula, one from the Materials Project in space group C2/c too but with its atoms arranged differently, lies 27 meV per atom above the crystal.", "The relaxed crystal is itself among the listed phases, one from the Materials Project, and the Materials Project or the COD lists a sample in its space group.", "No moments survive from a start with parallel spins.", "The band gap is indirect, from the zone-boundary point k = (1, 0, 0) to Γ. The least direct gap lies at Γ. Here k is in the reciprocal axes of the conventional cell."]}, "run_times": {"relaxation_and_ground_state": ["r²SCAN single point, 2 runs (20 atoms): 9 s (18 k-points) and 21 s (24 k-points, spin-polarised) on 4 vCPUs (AMD EPYC).", "r²SCAN single point (20 atoms, 120 k-points): 10 s on 16 vCPUs (AMD EPYC).", "r²SCAN relaxation (20 atoms, 24 k-points, 7 steps): 9 s on 16 vCPUs (AMD EPYC).", "r²SCAN single point with band energies (20 atoms, 24 k-points, bands at 68 k-points): 11 s on 16 vCPUs (AMD EPYC).", "r²SCAN single point with band energies (20 atoms, 24 k-points, bands at 11 k-points): 16 s on 4 vCPUs (AMD EPYC).", "r²SCAN+SOC single point with band energies (20 atoms, 18 k-points, bands at 11 k-points): 17 s on 16 vCPUs (AMD EPYC).", "Together these used 16 vCPU-minutes."]}}